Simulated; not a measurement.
{"formula": "SrVO2(SeO3)F", "space_group": "Pbca", "property": "band gap", "method": {"name": "HSE06, without phonons or spin–orbit coupling, but for the values that name the coupling", "program": "dft"}, "values": {"band_gap_eV": 4.49, "gap_type": "direct", "valence_top_at": "Γ", "conduction_bottom_at": "Γ", "least_direct_gap_eV": 4.49, "band_gap_with_spin_orbit_eV": 4.49}, "structure": {"cell": {"a": 8.033, "b": 12.888, "c": 9.806}, "sites": [["Sr", "8c", 0.136, 0.1792, 0.2341], ["V", "8c", 0.0862, 0.5962, 0.9511], ["Se", "8c", 0.1707, 0.5915, 0.5542], ["O", "8c", 0.0484, 0.0158, 0.373], ["O", "8c", 0.1284, 0.6122, 0.391], ["O", "8c", 0.1363, 0.1545, 0.5692], ["O", "8c", 0.1859, 0.6684, 0.8428], ["O", "8c", 0.2288, 0.0387, 0.0575], ["F", "8c", 0.0982, 0.7011, 0.1061]], "relaxed_in": "r²SCAN", "starting_structure": "a measured one from the Crystallography Open Database"}, "ground_state": {"method": "r²SCAN", "program": "dft", "energy_above_hull_meV_per_atom": 0, "band_gap_eV": 3.29, "magnetic_order": "none"}, "notes_on_the_results": {"notes": ["Spin–orbit coupling doesn't change the gap in r²SCAN on this structure, and so is taken not to change HSE06's."], "on_the_method": {"known_error": "In our tests on 35 oxides of early transition metals to which it gave over 4 eV, HSE06's gap was always wider than the measured one, mostly an edge of absorption, by 1.0 eV on average."}}, "run_times": {"this_property": ["HSE06 single point with band energies (72 atoms, 4 k-points, bands at 6 k-points): 59 s on 32 vCPUs (AMD EPYC).", "r²SCAN+SOC single point with band energies (72 atoms, 12 k-points, with a search for the band edges over many further k-points): 87 s on 16 vCPUs (AMD EPYC).", "Together these used 55 vCPU-minutes.", "Of these, the runs added for a study of the band edges with spin–orbit coupling (methods run: r²SCAN+SOC) used 23 vCPU-minutes.", "A calculation may also rest on runs that weren't added for it."]}}